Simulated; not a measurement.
{"formula": "NiGe", "space_group": "Pnma", "property": "dilute substitutional solute", "of": {"solute": "As"}, "method": {"name": "r²SCAN supercell, relaxed in a fixed cell and corrected for its strain", "program": "dft", "known_error": "In pure non-magnetic metals, plain r²SCAN missed 22 measured heats of solution by 0.13 eV on average and up to 0.5, 32 changes of volume by 0.6 Å³ and up to 3.8, with transition metals' the worst, and 18 bindings with a vacancy by 0.07 eV and up to 0.2, and all three heats at saturation were 0.3 to 0.7 eV too high; no compound was checked."}, "notes": ["One atom of As took the place of one of Ge or Ni in a supercell of 64 atoms that repeats every 10.5 Å, and the atoms were relaxed in the fixed cell. Each of two unlike sites was calculated.", "No site between the atoms was calculated. Each relaxation kept its starting symmetry, so a lower form with less would have been missed. Zero-point motion and the entropy of vibrations are left out."], "values": {"replaces": "Ge", "heat_of_solution_from_its_element_eV": -0.18, "chemical_potential_of_the_replaced_atom_for_that_heat_from_its_element_eV": -0.23, "heat_of_solution_at_saturation_eV": 0.12, "change_of_volume_Å3_per_solute_atom": 1.0}, "structure": {"cell": {"a": 5.317, "b": 3.443, "c": 5.807}, "sites": [["Ni", "4c", 0.0049, 0.25, 0.1924], ["Ge", "4c", 0.1906, 0.25, 0.5857]], "relaxed_in": "r²SCAN", "starting_structure": "a measured one from the Crystallography Open Database"}, "ground_state": {"method": "r²SCAN", "program": "dft", "energy_above_hull_meV_per_atom": 0, "magnetic_order": "none"}, "notes_on_the_results": {"notes": ["Its heat of solution on Ge is −0.18 eV, counted from black As (space group Cmce, not its usual form), so dissolving it gives off heat. That is for the growth of the host that favours the solute most, with a chemical potential, counted from the element at 0 K, of −0.23 eV for Ge, in equilibrium with solid Ni₃Ge₂ (structure by analogy). It would be 2.35 eV on Ni, in the growth that favours each. At saturation the heat on Ge is 0.12 eV, with chemical potentials, counted from the elements at 0 K, of −0.24 eV for As and −0.17 eV for Ge, in equilibrium with solid NiAs₂ from the Materials Project and solid Ni₁₁As₈ from the Materials Project. The higher that is, the less dissolves.", "Relaxing moves the nearest atoms: 6 Ni by 0.02 Å inwards on average. By the cell's stress and the host's bulk modulus, each atom of As would swell the crystal by 1.0 Å³, or 8% of a mean atom's volume. No moment was put on the solute."]}, "run_times": {"this_property": ["Choice of a supercell: 3 s on 16 vCPUs (Intel Xeon).", "r²SCAN single point, 7 runs: from 8 s (8 atoms, 1,536 k-points) to 4.3 min (64 atoms, 192 k-points) on 16 vCPUs (AMD EPYC), summing to 14 min.", "r²SCAN relaxation in a fixed cell, 4 runs (64 atoms, 3×3×3 k-mesh): from 78 s (4 steps) to 2.9 min (7 steps) on 16 vCPUs, summing to 7.0 min.", "Together these used 5.6 vCPU-hours.", "Its runs, timed or not, include those on the perfect crystal, but not any shared ones behind its elements' energies and its competing phases."]}}